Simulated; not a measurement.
{"formula": "Au2TiAl", "space_group": "P4/mmm", "property": "electric field gradients and quadrupole couplings", "method": {"name": "r²SCAN", "program": "dft", "known_error": "These runs use the DFT code's usual PAW data, as the ground state did."}, "notes": ["The gradients are for atoms at rest. Vzz is the tensor's principal value of largest size. A coupling is the size of eQVzz/h, for the isotope's tabulated quadrupole moment Q (Stone, IAEA, INDC(NDS)-0833, 2021).", "Spin–orbit coupling is left out, which can move the gradients at and beside Au. In our tests it moved some heavy elements' by next to nothing, and Bi's in Bi₂Se₃ by over half.", "The gradients are those of the magnetic state, whose order, uneven filling of the orbitals or slight distortion can give a site a gradient or an asymmetry that the structure's symmetry forbids. Where it makes a site's atoms differ, the largest is given. An NQR line leaves out the hyperfine field of that order, which would split it.", "The remaining notes are on the crystal's structure and ground state.", "r²SCAN can give a metal moments that are too large, or that the real one lacks, and can choose the wrong order."], "caution": "Some of these results are doubtful; see the notes after them.", "values": {"sites": {"Au": {"Vzz_1e21_V_per_m2": -2.48, "asymmetry": 0.0, "Vzz_axis": "along c", "isotope": "197Au", "quadrupole_coupling_size_MHz": 32.8, "highest_NQR_line_MHz": 16.4}, "Ti": {"Vzz_1e21_V_per_m2": 1.9, "asymmetry": 0.0, "isotope": "49Ti", "quadrupole_coupling_size_MHz": 11.3, "highest_NQR_line_MHz": 2.43}, "Al": {"Vzz_1e21_V_per_m2": -0.04}}}, "structure": {"cell": {"a": 3.066, "c": 7.009}, "sites": [["Au", "2g", 0, 0, 0.2666], ["Ti", "1c", 0.5, 0.5, 0], ["Al", "1d", 0.5, 0.5, 0.5]], "relaxed_in": "r²SCAN", "starting_structure": "a calculated one from the Alexandria database"}, "ground_state": {"method": "r²SCAN", "program": "dft", "energy_above_hull_meV_per_atom": 63, "magnetic_order": "ferromagnetic", "kind_of_order_is_decided_in_this_method": false}, "notes_on_the_results": {"notes": ["By Löwdin's projections in the DFT code, Au's d orbitals hold 9.59 electrons, and dxy + dx²−y² − (dxz + dyz)/2 − dz² is +0.01, with z along the axis of Vzz. These counts move charge from anions to cations, so they compare only between sites with like neighbours, and to about 0.03 electron. A positive imbalance makes Vzz more positive, but uneven p orbitals, which aren't counted, often outweigh it.", "The gradient at Au is less sure than the known error says. Those of linear gold(I) were 11 to 38% too small, and those of square-planar gold(III) up to 1.9 mm/s off, most of all where the measured one is near zero.", "At Ti and Al, a coarser mesh of k-points may change the gradient by up to a quarter, or by 0.04 × 10²¹ V/m² where it is small.", "At Al the asymmetry comes out as 0.00, and 27Al's coupling and highest NQR line as 0.136 and 0.041 MHz. Only Vzz is given as a value, and it shows only that the gradient is near zero, since in a metal so small a one may be mostly the k-mesh's noise.", "The remaining notes are on the crystal's structure and ground state.", "Another structure of this formula, one from the Materials Project in space group Fm-3m, lies 22 meV per atom below the crystal.", "The magnetic order is undecided, since the lowest states are too close to rank with confidence."]}, "run_times": {"this_property": ["r²SCAN single point with electric field gradients (4 atoms, 14,872 k-points, spin-polarised): 46 s on 16 vCPUs (Intel Xeon).", "r²SCAN single point with electric field gradients on a coarser k-mesh as a check (4 atoms, 5,776 k-points, spin-polarised): 43 s on 4 vCPUs (Intel Xeon).", "r²SCAN single point (4 atoms, 3,456 k-points, spin-polarised): 59 s on 4 vCPUs (AMD EPYC).", "Together these used 19 vCPU-minutes."]}}